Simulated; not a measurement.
{"formula": "V2CoGa", "space_group": "P4/mmm", "property": "relaxed structure and formation energy", "method": {"name": "r²SCAN", "program": "dft", "known_error": "On magnetic metals in our tests, it missed measured formation enthalpies by 0.08 eV per atom and volumes by 2% on average. Its competing phases and elements may have used any of our builds. Put on one zero, their energies agreed within 0.13 meV per atom in nine of ten, but about one magnetic run in fifty ended in another state."}, "notes": ["A learned potential took the relaxation's first steps, and DFT finished it. No distortion of lower symmetry was looked for, except any that an order of spins or orbitals brings, so the crystal may be unstable against one.", "The hull is built from a list of measured and predicted phases of these elements, in the same method. Most of those were relaxed by a learned potential and then loosely by DFT, which in a few left the potential's cell as it was.", "In our tests the cohesive energies of 22 transition metals missed by 0.4 eV per atom on average, and a compound carries its elements' errors in proportion.", "The states at the Fermi level are averaged over about 0.1 eV.", "The formation energy is relative to bcc V, ferromagnetic fcc Co (lower in r²SCAN than its usual form) and α-Ga.", "r²SCAN puts the magnetic metals Cr, Fe and Co too low in energy beside many of their compounds, so one that has been made can seem unstable, most of all where that element is among its competing phases. In our tests, the formation energies of CoSb, Co₂P, Zr₂Co, HfCo₂, FeGe, FeSi and Cr₃Si lay about 0.1 to 0.2 eV per atom above measured ones, but those of Pt's alloys with Cr or Fe (CrPt₃, FePt, FePt₃ and Fe₃Pt) lay about as far below.", "r²SCAN can give a metal moments that are too large, or that the real one lacks, and can choose the wrong order."], "values": {"formation_energy_eV_per_atom": -0.231, "energy_above_hull_meV_per_atom": 67, "cohesive_energy_eV_per_atom": 4.46, "band_gap_eV": 0.0, "states_at_fermi_level_per_eV_per_atom": 0.81, "unenhanced_sommerfeld_coefficient_mJ_per_K2_per_mol_of_atoms": 1.92, "density_g_per_cm3": 7.52, "volume_Å3_per_atom": 12.73, "magnetic_order": "antiferromagnetic", "kind_of_order_is_decided_in_this_method": true, "net_moment_μB_per_formula_unit": 0.0, "dimensions_of_bonding": 3, "is_polar": false, "nearest_neighbours_Å": {"Co–Ga": 2.56, "V–V": 2.56}, "neighbours": {"V": "4 V at 2.56 Å, 4 Co at 2.66 Å and 4 Ga at 2.66 Å [cuboctahedron]", "Co": "4 Ga at 2.56 Å and 8 V at 2.66 Å [cuboctahedron]", "Ga": "4 Co at 2.56 Å and 8 V at 2.66 Å [cuboctahedron]"}, "shortest_distances_of_other_pairs_Å": {"Co–Co": 3.62, "Ga–Ga": 3.62}, "lowest_mixture_of_other_formulas": [{"formula": "V3Ga", "space_group": "Fm-3m", "share_of_atoms": 0.5, "formation_energy_eV_per_atom": -0.278, "structure_is_from": "our own calculations"}, {"formula": "Co2VGa", "space_group": "Fm-3m", "share_of_atoms": 0.5, "formation_energy_eV_per_atom": -0.318, "structure_is_from": "the Materials Project"}], "energy_above_that_mixture_meV_per_atom": 67}, "structure": {"cell": {"a": 3.62, "c": 3.885}, "sites": [["V", "2e", 0, 0.5, 0.5], ["Co", "1a", 0, 0, 0], ["Ga", "1c", 0.5, 0.5, 0]], "relaxed_in": "r²SCAN", "before_relaxation": {"source": "a calculated one from the Alexandria database", "space_group": "P4/mmm", "cell": {"a": 3.565, "c": 4.001}, "sites": [["V", "2e", 0, 0.5, 0.5], ["Co", "1a", 0, 0, 0], ["Ga", "1c", 0.5, 0.5, 0]]}}, "notes_on_the_results": {"notes": ["Another structure of this formula, one from Alexandria in space group Immm, lies 1 meV per atom above the crystal, which counts as a tie, and has nearly the same volume."]}, "run_times": {"relaxation_and_ground_state": ["The learned potential PET-OMat, first guess at the structure, which DFT may not use (4 atoms): 9 s on 4 vCPUs (Intel Xeon).", "r²SCAN single point, 12 runs: from 3 s (4 atoms, 864 k-points, light settings) to 22 s (8 atoms, 968 k-points, spin-polarised) on 4 vCPUs (AMD EPYC), summing to 2.3 min.", "r²SCAN single point (8 atoms, 432 k-points, spin-polarised, light settings): 10 s on 16 vCPUs (Intel Xeon).", "r²SCAN relaxation (4 atoms, 720 k-points, spin-polarised, 6 steps): 9 s on 4 vCPUs (AMD EPYC).", "r²SCAN relaxation, 3 runs (spin-polarised): from 16 s (8 atoms, 10×10×10 k-mesh, 5 steps) to 24 s (8 atoms, 384 k-points, 7 steps) on 16 vCPUs (Intel Xeon), summing to 58 s.", "r²SCAN single point with band energies (8 atoms, 10×10×10 k-mesh, bands at 200 k-points, spin-polarised): 18 s on 16 vCPUs (Intel Xeon).", "Together these used 33 vCPU-minutes."]}}